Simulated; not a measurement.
{"formula": "Sc2CSe", "space_group": "P6_3/mmc", "property": "orbital make-up of the electronic states", "method": {"name": "r²SCAN, with Löwdin's projections of the states", "program": "our DFT code", "known_error": "In our tests on 61 crystals, our DFT code and VASP agreed within 0.05 eV on a centre and 1 point on a share nine times in ten, but another choice of orbitals often changes a share by 10 to 60% of itself, and typically moves a centre by 0.1 eV, or by 0.3 for an early metal's d and 0.7 for a metal's p."}, "notes": ["Our DFT code projects the states on free atoms' orbitals, made orthogonal by Löwdin's method, and our own script averages over energy, so counts and shares are approximate.", "A shell's centre is the mean energy of the middle 80% of its filled states, over all its element's atoms, and its marks are the means around their 10% and 90% points. Its count includes its share of the bonds, so a formally empty shell has one too.", "Energies are from the Fermi level, and states are counted down to −17 eV. A shell may have gaps between its marks, so its centre is a mean and needn't be a level. Weight in a distant band can pull a mark far out, and the centre too.", "Densities of states are of both spins, and are converged to about 5%, except beside narrow peaks and in dips. Those at the Fermi level are averaged over about 0.1 eV, so beside a steep edge they take in its tail.", "The rest of the states lies in shells that aren't named, such as most elements' outer s, or in no orbital, as between the atoms. Most metals' empty p shells aren't projected on, so their neighbours' counts and shares take in part of that weight.", "The d shell of Sc is wide enough to take in part of the neighbours' states, so its weight in the filled states and at the Fermi level can be too high.", "These states are calculated without spin–orbit coupling, which would split Se 4p."], "values": {"filled_shells": {"Sc 3d": {"electrons_per_atom": 1.7, "centre_eV": null, "lower_mark_eV": null, "upper_mark_eV": -1.3}, "C 2p": {"electrons_per_atom": 3.6, "centre_eV": -1.83, "lower_mark_eV": -3.1, "upper_mark_eV": -1.2}, "Se 4p": {"electrons_per_atom": 4.8, "centre_eV": -3.59, "lower_mark_eV": -5.1, "upper_mark_eV": -1.6}}, "states_at_the_fermi_level_per_eV_per_atom": 0.051, "mean_states_per_eV_per_atom_in_ranges_from_the_fermi_level": {"−1.5 to 0 eV": 0.39, "−0.3 to 0 eV": 0.032, "0 to 0.3 eV": 0.084, "0 to 1.5 eV": 0.3}, "shares_at_the_fermi_level_percent": {"Sc 3d": 66, "Se 4p": 19, "C 2p": 11, "the rest": 3}, "states_at_the_fermi_level_per_eV_per_atom_of_its_element": {"Sc 3d": 0.068, "C 2p": 0.023, "Se 4p": 0.038}}, "structure": {"cell": {"a": 3.509, "c": 12.29}, "sites": [["Sc", "4f", "1/3", "2/3", 0.5982], ["C", "2a", 0, 0, 0], ["Se", "2c", "1/3", "2/3", 0.25]], "relaxed_in": "r²SCAN", "starting_structure": "a calculated one, made by putting other elements into a structure from the Materials Project or the Crystallography Open Database and relaxing it with the learned potential PET-OMat"}, "ground_state": {"method": "r²SCAN", "program": "our DFT code", "energy_above_hull_meV_per_atom": 0, "magnetic_order": "none"}, "notes_on_the_results": {"notes": ["Part of Sc 3d lies far down, among the s bands, which pull its lower mark down to −8.4 eV, and can pull its centre too, which comes out at −2.76 eV, so neither is given as a value.", "Within 1.5 eV of the Fermi level the density of states, per eV and atom and averaged over about 0.1 eV, is highest (1.76) at the lower end of that range. Within 1.5 eV of the Fermi level it is lowest (0.030) at −0.15 eV."]}, "run_times": {"this_property": ["Our DFT code, r²SCAN single point with density of states (8 atoms, 432 k-points, 2,904-point k-mesh for the density of states): 29 s on 4 vCPUs (AMD EPYC)."]}}